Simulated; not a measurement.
{"material": "amorphous SiO₂/largely crystalline HfO₂ with an oxide layer of Li, at 10.9×10¹⁴ cations/cm²", "family": "thinner and thicker dipole layers between amorphous silica and largely crystalline hafnia", "design": {"dopant": "Li", "codopant": null, "share": 50, "cations": 12}, "added_cations_1e14_per_cm2": {"Li": 10.88}, "method": "Learned potentials made this structure. NEP89 quenched the two films, and PET-MAD relaxed them, and then, with every mass set to 25 u, melted the middle of the stack at 5000 K, held it at 3200 K for 4.5 ps, cooled it to 1400 K in 9 ps and then to 100 K, and relaxed it. r²SCAN at 500 eV (PAW, Γ point, dipole correction) then relaxed it for up to 12 steps, towards 0.12 eV/Å. Atoms tagged 0 stayed where the potentials put them, and those tagged 2 moved as one body. The undoped stacks' and crystalline oxides' values were calculated beforehand in the DFT code, with the same PAW files. A threshold shift is the vacuum step of a blank, which is the same stack with a layer of HfO₂, less this stack's. The blank's layer has as many cations as this one. What HSE06 adds to the blank is taken from a blank with eight. No cell was tested for whether bonds still join the silica to the hafnia.", "check_against_measurements": "At this dose the method failed its check. With La, Al and Y, mean shifts from the blank were 0.37 V off, where predicting no shift gives 0.29, though the three came out in the measured order. From the stack with no layer, which wasn't the check's zero, they were 0.20 V off. The measured values were interpolated or scaled from other doses, and the other elements and quantities are unchecked at this one. No measured shift was compared for Li.", "limits": "There is no silicon channel, gate metal or fixed charge, and the layer was put at the interface by hand. The potentials have no explicit long-range electrostatics. PET-MAD's energies favour large dipoles more than r²SCAN's do, so it probably exaggerates differences between layers. The slab's free faces can set its gap. The melt's height is fixed by an assumed volume for each oxide, which the added thickness mostly repeats.", "note": "This is one small glass. Its step scatters from glass to glass by 0.6 to 1.2 V, depending on the layer, so only the mean of many is a prediction. A state's shares are as the DFT code divides it among the atoms, and another division would give other shares.", "zero_of_the_shifts": "The blank only adds HfO₂ to HfO₂, which should shift nothing, yet its vacuum step lies 0.41 ± 0.05 V from that of the stack with no layer, for an unknown cause. So the zero of these shifts is unsure by about that much, and those from the blank were mostly more negative than the measured ones.", "threshold_shift_of_all_cells_V": {"mean": -1.073, "standard_error": 0.085, "cells": 125, "mean_from_the_stack_with_no_layer": -0.671}, "r2SCAN": {"vacuum_step_hafnia_less_silica_eV": -0.735, "slab_gap_eV": 4.353, "highest_filled_state_shares": {"O": 0.95, "Si": 0.0, "Hf": 0.05, "Li": 0.0}, "lowest_empty_state_shares": {"O": 0.41, "Si": 0.01, "Hf": 0.55, "Li": 0.03}, "threshold_shift_V": -1.043, "largest_force_left_eV_per_angstrom": 0.079, "dopants": {"Li": {"effective_coordination_number": 3.03, "oxygen_bond_angstrom": 1.979, "share_of_its_oxygens_on_Si": 0.43, "share_of_its_oxygens_on_Hf": 0.71}}, "Si_O_Si_bridges": 41, "oxygens_on_one_Si": 14, "O_O_bonds": 0}, "structure_from_the_learned_potentials": {"cell_angstrom": [10.5, 10.5, 28.0], "elements": "O O O Si O O Si Si O O O O O O Si O O Si Si O O O Si O O Si Si Si Si O O O Si Si O O O O O O O O O Si O Si O O O O O O Si Si Si O Si O Si O Si O O Si O Si Si O O O O O O O Hf O O O Hf O O O Hf O O O O Hf Hf Hf O Hf Hf Hf O Hf Hf O Hf O Hf Hf O O O Hf Hf O O O O O Hf O O O Hf O O O Hf Hf O Hf O Hf Hf O O O O O O O O O Hf O O O O O O O Li Li O O O Li O Li O Li Li Li Li O Li Li Li Li", "tags": "001010111011001110000110000011110101011110001100110011000111111100001100212122211211121222112121112111212212211112122212222121111112221122221212111111111111111111", "positions_angstrom": [[1.993, 1.491, 8.893], [4.124, 2.274, 7.496], [9.381, 2.677, 16.389], [9.264, 4.665, 5.972], [8.715, 8.839, 10.036], [5.684, 2.677, 5.465], [4.572, 9.6, 9.482], [2.879, 7.545, 12.725], [7.952, 0.814, 10.333], [8.797, 4.752, 7.526], [9.606, 6.765, 11.668], [0.759, 5.809, 9.83], [2.145, 7.383, 7.956], [10.11, 0.345, 8.648], [5.315, 4.099, 9.914], [8.664, 9.079, 12.628], [3.76, 3.616, 9.58], [0.971, 0.713, 7.886], [4.201, 2.12, 5.89], [4.209, 0.537, 5.528], [8.827, 8.846, 5.981], [5.012, 2.563, 13.923], [8.679, 10.279, 9.257], [0.707, 1.694, 6.603], [6.186, 9.282, 5.961], [2.077, 8.446, 6.724], [9.853, 7.606, 6.291], [4.667, 9.713, 6.349], [5.601, 1.086, 13.792], [4.409, 7.396, 12.219], [6.506, 0.946, 12.442], [5.978, 2.806, 10.679], [0.854, 7.152, 8.921], [6.451, 1.277, 10.837], [7.365, 2.613, 7.595], [7.045, 7.238, 11.519], [4.688, 10.034, 7.938], [3.049, 9.741, 9.954], [5.077, 10.395, 16.826], [0.91, 8.345, 10.046], [2.266, 8.958, 12.269], [10.065, 7.369, 7.918], [2.804, 2.816, 5.317], [7.881, 3.848, 8.513], [5.391, 0.249, 10.248], [8.53, 8.018, 11.442], [1.689, 9.894, 7.328], [1.978, 3.761, 7.594], [0.586, 5.32, 14.986], [6.385, 4.548, 8.788], [3.549, 8.567, 6.048], [7.71, 10.076, 7.985], [1.705, 9.547, 10.836], [0.469, 5.824, 11.497], [2.926, 2.761, 8.463], [8.186, 3.61, 5.299], [1.425, 3.113, 6.209], [5.175, 8.11, 9.827], [6.272, 1.034, 16.64], [6.111, 8.126, 15.033], [5.477, 7.048, 11.038], [0.294, 4.302, 11.899], [5.178, 5.467, 10.794], [9.927, 6.308, 15.536], [9.304, 6.249, 5.555], [7.235, 2.443, 5.973], [7.643, 9.903, 6.374], [7.726, 0.898, 5.683], [8.724, 3.495, 9.784], [1.798, 6.434, 12.25], [0.268, 4.088, 5.638], [0.856, 7.983, 5.74], [8.358, 4.732, 22.649], [0.522, 7.391, 16.16], [1.814, 2.979, 22.273], [3.668, 3.074, 16.603], [8.356, 1.232, 22.644], [0.343, 9.98, 20.887], [9.729, 8.229, 21.174], [9.617, 1.141, 19.085], [6.206, 2.676, 16.708], [0.341, 2.981, 20.886], [8.721, 9.874, 18.359], [1.635, 9.089, 18.388], [9.541, 4.772, 19.048], [3.066, 9.987, 20.69], [9.658, 8.12, 19.094], [1.815, 9.98, 22.275], [1.815, 6.478, 22.269], [7.066, 6.48, 22.277], [4.85, 5.919, 16.279], [3.167, 3.04, 18.492], [4.481, 8.232, 21.171], [4.422, 9.102, 15.346], [3.109, 8.232, 22.641], [1.037, 9.329, 16.429], [2.416, 6.192, 15.743], [9.878, 10.33, 16.781], [7.062, 2.979, 22.273], [0.66, 10.061, 14.552], [8.49, 6.527, 18.587], [10.283, 1.392, 14.987], [0.666, 1.231, 22.701], [8.709, 6.893, 14.609], [3.109, 4.729, 22.639], [9.729, 1.23, 21.174], [4.873, 3.997, 15.291], [5.918, 8.234, 22.701], [5.591, 2.979, 20.883], [3.973, 1.263, 18.967], [3.457, 8.01, 16.773], [2.672, 10.48, 16.408], [9.9, 2.917, 18.258], [3.068, 6.482, 20.685], [4.514, 8.255, 19.064], [5.594, 6.482, 20.887], [4.476, 1.229, 21.173], [0.668, 4.733, 22.699], [7.301, 0.568, 17.76], [8.317, 9.98, 20.69], [7.064, 9.98, 22.273], [9.727, 4.73, 21.174], [8.359, 8.23, 22.647], [6.934, 6.564, 16.011], [0.668, 8.227, 22.7], [4.386, 6.426, 18.19], [3.44, 9.854, 18.344], [1.29, 2.838, 18.078], [9.299, 1.562, 13.39], [3.209, 4.833, 14.545], [1.426, 2.179, 14.378], [8.316, 6.48, 20.691], [0.343, 6.479, 20.879], [5.917, 4.73, 22.698], [4.492, 4.55, 19.036], [2.511, 5.779, 17.721], [4.48, 4.73, 21.169], [5.915, 1.229, 22.7], [3.062, 2.976, 20.686], [3.108, 1.232, 22.649], [6.608, 5.903, 18.061], [8.313, 2.984, 20.689], [6.652, 0.747, 15.031], [5.595, 9.981, 20.881], [10.405, 4.004, 9.842], [2.021, 0.443, 13.35], [6.785, 4.871, 14.883], [7.823, 8.11, 17.375], [2.99, 7.709, 14.347], [10.418, 9.795, 12.861], [0.822, 0.243, 11.39], [7.8, 3.411, 15.705], [8.95, 5.714, 16.716], [7.959, 5.664, 13.285], [8.327, 0.412, 12.413], [7.913, 8.666, 14.27], [6.206, 3.844, 18.384], [4.37, 0.017, 13.877], [1.478, 4.01, 13.807], [1.473, 7.154, 19.069], [2.757, 1.748, 15.619], [10.329, 2.402, 12.062]]}, "structure_after_r2SCAN": {"cell_angstrom": [10.5, 10.5, 28.0], "elements": "O O O Si O O Si Si O O O O O O Si O O Si Si O O O Si O O Si Si Si Si O O O Si Si O O O O O O O O O Si O Si O O O O O O Si Si Si O Si O Si O Si O O Si O Si Si O O O O O O O Hf O O O Hf O O O Hf O O O O Hf Hf Hf O Hf Hf Hf O Hf Hf O Hf O Hf Hf O O O Hf Hf O O O O O Hf O O O Hf O O O Hf Hf O Hf O Hf Hf O O O O O O O O O Hf O O O O O O O Li Li O O O Li O Li O Li Li Li Li O Li Li Li Li", "tags": "001010111011001110000110000011110101011110001100110011000111111100001100212122211211121222112121112111212212211112122212222121111112221122221212111111111111111111", "positions_angstrom": [[1.993, 1.491, 8.893], [4.124, 2.274, 7.496], [9.496, 2.595, 16.414], [9.264, 4.665, 5.972], [8.729, 8.83, 10.023], [5.684, 2.677, 5.465], [4.599, 9.585, 9.479], [2.92, 7.534, 12.72], [7.984, 0.823, 10.305], [8.797, 4.752, 7.526], [9.643, 6.766, 11.646], [0.777, 5.807, 9.823], [2.145, 7.383, 7.956], [10.11, 0.345, 8.648], [5.323, 4.088, 9.902], [8.701, 9.069, 12.613], [3.763, 3.615, 9.578], [0.971, 0.713, 7.886], [4.201, 2.12, 5.89], [4.209, 0.537, 5.528], [8.827, 8.846, 5.981], [5.109, 2.519, 13.909], [8.688, 10.269, 9.25], [0.707, 1.694, 6.603], [6.186, 9.282, 5.961], [2.077, 8.446, 6.724], [9.853, 7.606, 6.291], [4.667, 9.713, 6.349], [5.698, 1.045, 13.774], [4.445, 7.386, 12.199], [6.588, 0.942, 12.415], [5.978, 2.783, 10.65], [0.854, 7.152, 8.921], [6.484, 1.265, 10.818], [7.365, 2.613, 7.595], [7.073, 7.233, 11.491], [4.688, 10.034, 7.938], [3.08, 9.722, 9.953], [5.216, 10.337, 16.802], [0.925, 8.345, 10.04], [2.303, 8.941, 12.261], [10.065, 7.369, 7.918], [2.804, 2.816, 5.317], [7.881, 3.848, 8.513], [5.431, 0.213, 10.256], [8.557, 8.008, 11.431], [1.689, 9.894, 7.328], [1.978, 3.761, 7.594], [0.701, 5.272, 14.948], [6.382, 4.542, 8.769], [3.549, 8.567, 6.048], [7.71, 10.076, 7.985], [1.736, 9.533, 10.831], [0.504, 5.826, 11.496], [2.926, 2.761, 8.463], [8.186, 3.61, 5.299], [1.425, 3.113, 6.209], [5.195, 8.085, 9.796], [6.412, 0.967, 16.616], [6.226, 8.073, 15.023], [5.507, 7.037, 11.016], [0.319, 4.298, 11.87], [5.207, 5.455, 10.786], [10.049, 6.258, 15.508], [9.304, 6.249, 5.555], [7.235, 2.443, 5.973], [7.643, 9.903, 6.374], [7.726, 0.898, 5.683], [8.7, 3.514, 9.799], [1.84, 6.418, 12.246], [0.268, 4.088, 5.638], [0.856, 7.983, 5.74], [8.517, 4.605, 22.631], [0.646, 7.338, 16.13], [1.973, 2.852, 22.255], [3.809, 2.997, 16.587], [8.515, 1.106, 22.626], [0.501, 9.854, 20.87], [9.888, 8.103, 21.156], [9.779, 1.015, 19.078], [6.341, 2.608, 16.687], [0.499, 2.855, 20.868], [8.854, 9.773, 18.344], [1.754, 9.023, 18.338], [9.688, 4.66, 19.029], [3.224, 9.86, 20.672], [9.806, 7.997, 19.064], [1.973, 9.853, 22.257], [1.974, 6.352, 22.251], [7.224, 6.353, 22.259], [4.964, 5.855, 16.27], [3.319, 2.912, 18.478], [4.64, 8.105, 21.153], [4.547, 9.062, 15.328], [3.268, 8.105, 22.623], [1.157, 9.277, 16.379], [2.545, 6.143, 15.729], [10.006, 10.259, 16.773], [7.22, 2.853, 22.256], [0.742, 10.015, 14.516], [8.626, 6.412, 18.571], [10.382, 1.34, 14.984], [0.825, 1.104, 22.683], [8.825, 6.853, 14.594], [3.268, 4.603, 22.621], [9.887, 1.103, 21.156], [4.991, 3.948, 15.279], [6.076, 8.107, 22.683], [5.749, 2.852, 20.865], [4.125, 1.144, 18.94], [3.635, 7.953, 16.763], [2.812, 10.394, 16.352], [10.052, 2.798, 18.268], [3.226, 6.355, 20.667], [4.657, 8.153, 19.052], [5.752, 6.355, 20.869], [4.635, 1.103, 21.156], [0.826, 4.606, 22.681], [7.46, 0.484, 17.713], [8.475, 9.854, 20.672], [7.223, 9.854, 22.255], [9.885, 4.604, 21.156], [8.518, 8.103, 22.629], [7.046, 6.517, 16.011], [0.827, 8.101, 22.682], [4.51, 6.327, 18.191], [3.572, 9.736, 18.315], [1.44, 2.699, 18.058], [9.379, 1.536, 13.406], [3.327, 4.782, 14.527], [1.524, 2.132, 14.368], [8.474, 6.354, 20.673], [0.502, 6.353, 20.861], [6.075, 4.603, 22.68], [4.626, 4.438, 19.014], [2.629, 5.721, 17.7], [4.638, 4.603, 21.151], [6.074, 1.103, 22.682], [3.221, 2.849, 20.668], [3.266, 1.105, 22.631], [6.731, 5.821, 18.047], [8.471, 2.857, 20.671], [6.761, 0.688, 14.996], [5.754, 9.854, 20.863], [10.379, 4.018, 9.898], [2.126, 0.405, 13.347], [6.914, 4.815, 14.871], [7.94, 8.023, 17.368], [3.056, 7.68, 14.339], [10.469, 9.778, 12.852], [0.862, 0.237, 11.376], [7.926, 3.351, 15.704], [9.088, 5.653, 16.693], [8.001, 5.579, 13.33], [8.392, 0.415, 12.404], [8.007, 8.627, 14.278], [6.36, 3.77, 18.38], [4.484, -0.04, 13.836], [1.621, 3.971, 13.807], [1.516, 7.066, 18.972], [2.852, 1.699, 15.621], [10.422, 2.397, 12.106]]}, "run_times": ["melt and quench of 2 cells with the learned potential PET-MAD, 64 runs (162 atoms): 2,382 to 5,534 s each on 4 vCPUs (AMD EPYC, Intel Xeon).", "r²SCAN relaxation, 125 runs (162 atoms): 84 to 815 s each on 16 vCPUs (AMD EPYC, Intel Xeon).", "HSE06 single point, 4 runs (162 atoms): 413 to 590 s each on 16 vCPUs (AMD EPYC)."]}